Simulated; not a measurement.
{"formula": "MnCu7", "space_group": "Fm-3m", "property": "dilute substitutional solute", "of": {"solute": "Si"}, "method": {"name": "r²SCAN supercell, relaxed in a fixed cell and corrected for its strain", "program": "dft", "known_error": "In pure non-magnetic metals, plain r²SCAN missed 22 measured heats of solution by 0.13 eV on average and up to 0.5, 32 changes of volume by 0.6 Å³ and up to 3.8, with transition metals' the worst, and 18 bindings with a vacancy by 0.07 eV and up to 0.2, and all three heats at saturation were 0.3 to 0.7 eV too high; no compound was checked; no magnet was checked in this functional."}, "notes": ["One atom of Si took the place of one of Mn or Cu in an antiferromagnetic supercell of 64 atoms that repeats every 10.2 Å, and the atoms were relaxed in the fixed cell. Each of four unlike sites was calculated.", "No site between the atoms was calculated. Each relaxation kept its starting symmetry, so a lower form with less would have been missed. Zero-point motion and the entropy of vibrations are left out.", "An element's sites are numbered in the order in which the structure lists them.", "The remaining notes are on the crystal's structure and ground state.", "r²SCAN can give a metal moments that are too large, or that the real one lacks, and can choose the wrong order."], "caution": "The crystal's structure or ground state is in some doubt; see the notes after the results.", "values": {"replaces": "Mn", "heat_of_solution_from_its_element_eV": -0.68, "chemical_potential_of_the_replaced_atom_for_that_heat_from_its_element_eV": -0.18, "heat_of_solution_at_saturation_eV": 0.09, "change_of_volume_Å3_per_solute_atom": -3.1}, "structure": {"cell": {"a": 7.248}, "sites": [["Mn", "4a", 0, 0, 0], ["Cu", "4b", 0.5, 0.5, 0.5], ["Cu", "24d", 0, 0.25, 0.25]], "relaxed_in": "r²SCAN", "starting_structure": "an ordered model of a disordered alloy, made by putting other elements into a structure from the Materials Project or the Crystallography Open Database and relaxing it with the learned potential PET-OMat"}, "ground_state": {"method": "r²SCAN", "program": "dft", "energy_above_hull_meV_per_atom": 37, "magnetic_order": "antiferromagnetic"}, "notes_on_the_results": {"notes": ["Its heat of solution on Mn is −0.68 eV, counted from Si (space group Fd-3m), so dissolving it gives off heat. That is for the growth of the host that favours the solute most, with a chemical potential, counted from the element at 0 K, of −0.18 eV for Mn, in equilibrium with elemental Cu. It would be −0.37 eV on Cu2, −0.33 eV on Cu2 and −0.20 eV on Cu1, in the growth that favours each. At saturation the heat on Mn is 0.09 eV, with chemical potentials, counted from the elements at 0 K, of −0.77 eV for Si and −0.18 eV for Mn, in equilibrium with elemental Cu and solid Mn₂Cu₃Si from our own calculations. That heat depends on how stable solid Mn₂Cu₃Si really is, for which only a predicted structure was used. The higher that is, the less dissolves. The host lies 37 meV per atom above its competing phases, which set the chemical potentials. Its own atoms' are on average that much higher, and one element's may be several times that, which would shift the heats.", "Relaxing moves the nearest atoms: 12 Cu by 0.03 Å inwards on average. By the cell's stress and the host's bulk modulus, each atom of Si would shrink the crystal by 3.1 Å³, or 26% of a mean atom's volume. The Si itself has next to no moment. The cell has a net moment of 4.05 μB.", "The remaining notes are on the crystal's structure and ground state.", "In its magnetic order, a distortion strains the crystal by up to 0.5%, which is averaged out in the structure that is given."]}, "run_times": {"this_property": ["Choice of a supercell: 2 s on 16 vCPUs (AMD EPYC).", "r²SCAN single point, 6 runs (spin-polarised): from 27 s (16 atoms, 800 k-points) to 4.7 min (64 atoms, 200 k-points) on 16 vCPUs (AMD EPYC), summing to 13 min.", "r²SCAN single point (64 atoms, 200 k-points, spin-polarised): 8.2 min on 32 vCPUs (AMD EPYC).", "r²SCAN relaxation in a fixed cell, 8 runs (64 atoms, 3×3×3 k-mesh, spin-polarised, 4 steps): 58 s to 3.8 min each on 16 vCPUs (AMD EPYC), summing to 15 min.", "Together these used 12 vCPU-hours.", "Its runs, timed or not, include those on the perfect crystal, but not any shared ones behind its elements' energies and its competing phases."]}}